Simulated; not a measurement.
{"formula": "KBeCl3", "space_group": "C2/m", "property": "electric field gradients and quadrupole couplings", "method": {"name": "r²SCAN+rVV10", "program": "dft", "known_error": "In our tests on 74 crystals, 83 quadrupole couplings of various elements lay typically 10% from the measured ones, and within 25% four times in five, though small ones can be far off."}, "notes": ["The gradients are for atoms at rest. Vzz is the tensor's principal value of largest size. A coupling is the size of eQVzz/h, for the isotope's tabulated quadrupole moment Q (Stone, IAEA, INDC(NDS)-0833, 2021). A site's number counts its element's sites in the structure's order.", "The remaining notes are on the crystal's structure and ground state.", "The gap of a halide in r²SCAN+rVV10 is typically 25 to 35% too narrow, by our tests."], "caution": "Some of these results are doubtful; see the notes after them.", "values": {"sites": {"K": {"Vzz_1e21_V_per_m2": 0.93, "asymmetry": 0.6, "isotope": "39K", "quadrupole_coupling_size_MHz": 1.36, "highest_NQR_line_MHz": 0.72}, "Be": {"Vzz_1e21_V_per_m2": -0.24, "asymmetry": 0.94, "isotope": "9Be", "quadrupole_coupling_size_MHz": 0.305, "highest_NQR_line_MHz": 0.173}, "Cl1": {"Vzz_1e21_V_per_m2": -9.41, "asymmetry": 0.01, "Vzz_axis": "at 90° to its shortest bond (to Be)", "isotope": "35Cl", "quadrupole_coupling_size_MHz": 18.6, "highest_NQR_line_MHz": 9.3}, "Cl2": {"Vzz_1e21_V_per_m2": 8.98, "asymmetry": 0.15, "Vzz_axis": "towards a neighbouring Be", "isotope": "35Cl", "quadrupole_coupling_size_MHz": 17.7, "highest_NQR_line_MHz": 8.91}}}, "structure": {"cell": {"a": 10.739, "b": 8.68, "c": 5.028, "beta": 92.1}, "sites": [["K", "4i", 0.1809, 0, 0.7346], ["Be", "4g", 0, 0.3414, 0], ["Cl", "4i", 0.3988, 0, 0.2132], ["Cl", "8j", 0.1136, 0.2156, 0.23]], "relaxed_in": "r²SCAN+rVV10", "starting_structure": "a calculated one from the Alexandria database"}, "ground_state": {"method": "r²SCAN+rVV10", "program": "dft", "energy_above_hull_meV_per_atom": 0, "magnetic_order": "none"}, "notes_on_the_results": {"notes": ["By Löwdin's projections, Cl1's p orbital along the axis of Vzz holds 1.90 electrons, and the two across it 1.72 each on average; Cl2's p orbital along the axis of Vzz holds 1.72 electrons, and the two across it 1.91 each on average. These counts move charge from anions to cations, so they compare only between sites with like neighbours, and to about 0.03 electron. In our tests an imbalance of under 0.2 electron followed the gradient poorly.", "Where the asymmetry is near 1, Vzz's sign and axis say little.", "The remaining notes are on the crystal's structure and ground state.", "Learned potentials relaxed some other structures of this formula and put them higher, and DFT didn't calculate them, so one may still be lower."]}, "run_times": {"this_property": ["r²SCAN+rVV10 single point with electric field gradients (10 atoms, 180 k-points): 11 s on 16 vCPUs (Intel Xeon).", "r²SCAN+rVV10 single point (10 atoms, 180 k-points): 9 s on 16 vCPUs (Intel Xeon).", "Together these used 5.3 vCPU-minutes."]}}